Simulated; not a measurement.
{"formula": "Cu2GeS3", "space_group": "Cc", "property": "Seebeck coefficient against doping and temperature", "of": {"carriers": "electrons"}, "method": {"name": "Boltzmann equation at a constant relaxation time, on r²SCAN's bands with spin–orbit coupling", "program": "The DFT code and BoltzTraP2 26.3.1", "known_error": "In our tests on 18 doped crystals with gaps under 1 eV in r²SCAN, it missed 76 measured coefficients by 24 μV/K in the median, and nine in ten by under 100."}, "notes": ["BoltzTraP2 interpolated the bands from 465 k-points that symmetry leaves distinct, and misses further points near the edges by about 3 meV.", "The undoped values hang on the gap, and the coefficient above all on the assumption that electrons and holes have the same relaxation time. At 300 K they hold only for a perfect crystal, since a real one's defects can outnumber so few carriers.", "Each mass is that of one parabolic band with as many electrons and the same conductivity or Seebeck coefficient. Those are of the electrons alone, and count the undoped crystal's own among them.", "The values without an axis are for grains of all orientations side by side. In so low a symmetry the axes are the conductivity's principal ones, which are found anew at each doping and temperature.", "While one sign of carrier conducts, the coefficient depends on how the relaxation time changes with energy, and not on its length. The second set of values has scattering in proportion to the density of states, which in doped crystals missed measurements by more, nearly always falling short, and sometimes had the wrong sign.", "Doping only moves the Fermi level in the static crystal's bands, which is crude at 10²¹ per cm³. Phonon drag and polarons are left out, and whether the crystal can be so doped or so heated isn't calculated.", "The remaining notes are on the crystal's structure and ground state.", "r²SCAN puts Cu's and Ag's filled d levels too high, so such a compound's gap is typically 0.6 to 1.1 eV too narrow, and can close."], "caution": "Some of these results are doubtful; see the notes after them.", "values": {"net_doping_per_cm3": [1e+18, 1e+19, 1e+20, 1e+21], "seebeck_coefficient_microvolt_per_K": {"300 K": [-247, -97, -76, -42], "600 K": [-308, -210, -141, -75], "900 K": [-126, -238, -201, -99]}, "seebeck_coefficient_with_scattering_by_density_of_states_microvolt_per_K": {"300 K": [-183, -41, 60, -10], "600 K": [-265, -105, 22, 18], "900 K": [-212, -165, -27, 40]}, "seebeck_coefficient_by_axis_microvolt_per_K": {"best conducting": {"300 K": [-248, -98, -85, -50], "600 K": [-284, -215, -162, -84], "900 K": [-86, -234, -225, -108]}, "second": {"300 K": [-246, -98, -67, -25], "600 K": [-333, -212, -122, -69], "900 K": [-168, -243, -178, -92]}, "third": {"300 K": [-248, -95, -69, -39], "600 K": [-320, -200, -124, -56], "900 K": [-159, -236, -178, -83]}}, "conductivity_over_relaxation_time_1e18_per_ohm_m_s": {"300 K": [0.17, 1.4, 6.9, 31], "600 K": [0.15, 1.0, 5.8, 29], "900 K": [0.57, 0.88, 4.7, 26]}, "conductivity_over_relaxation_time_by_axis_1e18_per_ohm_m_s": {"best conducting": {"300 K": [0.21, 1.7, 9.2, 55], "600 K": [0.2, 1.3, 8.1, 51], "900 K": [0.83, 1.2, 6.8, 45]}, "second": {"300 K": [0.15, 1.2, 6.0, 20], "600 K": [0.13, 0.91, 4.9, 19], "900 K": [0.46, 0.74, 3.8, 17]}, "third": {"300 K": [0.15, 1.2, 5.4, 19], "600 K": [0.13, 0.87, 4.5, 18], "900 K": [0.42, 0.68, 3.5, 16]}}, "undoped_seebeck_coefficient_microvolt_per_K": {"300 K": -409, "600 K": -189, "900 K": -102}, "undoped_seebeck_coefficient_with_scattering_by_density_of_states_microvolt_per_K": {"300 K": -690, "600 K": -330, "900 K": -218}, "undoped_seebeck_coefficient_by_axis_microvolt_per_K": {"best conducting": {"300 K": -208, "600 K": -99, "900 K": -58}, "second": {"300 K": -565, "600 K": -277, "900 K": -149}, "third": {"300 K": -632, "600 K": -261, "900 K": -140}}, "undoped_conductivity_over_relaxation_time_1e18_per_ohm_m_s": {"300 K": 0.00046, "600 K": 0.08, "900 K": 0.55}, "undoped_conductivity_over_relaxation_time_by_axis_1e18_per_ohm_m_s": {"best conducting": {"300 K": 0.00068, "600 K": 0.11, "900 K": 0.81}, "second": {"300 K": 0.00037, "600 K": 0.064, "900 K": 0.44}, "third": {"300 K": 0.00035, "600 K": 0.063, "900 K": 0.41}}, "undoped_carriers_of_each_sign_per_cm3": {"300 K": 2100000000000000.0, "600 K": 5.3e+17, "900 K": 6e+18}, "fermi_level_above_the_conduction_band_bottom_eV": {"300 K": [0.0, 0.1, 0.27, 0.44], "600 K": [-0.08, 0.05, 0.22, 0.42], "900 K": [-0.09, -0.03, 0.15, 0.4]}, "conductivity_mass_in_electron_masses": {"300 K": [0.17, 0.2, 0.41, 0.9], "600 K": [0.24, 0.27, 0.48, 0.97], "900 K": [0.43, 0.44, 0.6, 1.1]}, "seebeck_mass_in_electron_masses": {"300 K": [0.14, 0.16, 0.56, 1.4], "600 K": [0.21, 0.24, 0.6, 1.3], "900 K": [0.42, 0.45, 0.7, 1.2]}, "highest_power_factor_over_relaxation_time_1e10_W_per_m_K2_s": {"300 K": 7.3, "600 K": 19, "900 K": 29}, "doping_at_that_power_factor_per_cm3": {"300 K": 4e+20, "600 K": 5e+20, "900 K": 5e+20}, "seebeck_coefficient_at_that_power_factor_microvolt_per_K": {"300 K": -67, "600 K": -105, "900 K": -132}, "with_a_coefficient_of_at_least_100_microvolt_per_K": {"highest_power_factor_over_relaxation_time_1e10_W_per_m_K2_s": {"300 K": 1.4}, "doping_at_that_power_factor_per_cm3": {"300 K": 5e+18}, "seebeck_coefficient_at_that_power_factor_microvolt_per_K": {"300 K": -131}}, "gap_of_these_bands_eV": 0.42}, "structure": {"cell": {"a": 6.423, "b": 11.211, "c": 6.443, "beta": 109.05}, "sites": [["Cu", "4a", 0, 0.0848, 0], ["Cu", "4a", 0.0043, 0.2521, 0.4993], ["Ge", "4a", 0.02, 0.4126, 0.0186], ["S", "4a", 0.3796, 0.0824, 0.1328], ["S", "4a", 0.3807, 0.2471, 0.6259], ["S", "4a", 0.384, 0.4155, 0.1243]], "relaxed_in": "r²SCAN", "starting_structure": "a calculated one from the Materials Project"}, "ground_state": {"method": "r²SCAN", "program": "dft", "energy_above_hull_meV_per_atom": 9, "magnetic_order": "none"}, "notes_on_the_results": {"notes": ["The undoped crystal's own electrons and holes change the coefficient by 10 μV/K or more up to 10¹⁸ per cm³ at 600 K and up to 10¹⁹ at 900 K, and the second set's often at heavier doping and lower temperature too. Those values hang on the gap, and on giving electrons and holes the same relaxation time. r²SCAN usually makes a gap too narrow. HSE06 gives these bands a gap of 1.20 eV.", "The bands have a gap of 0.42 eV, against a gap of 0.43 eV without spin–orbit coupling.", "Within 0.3 eV of their bottom, the conduction bands have minima at Γ (one valley), at a point near k = (0.32, 0.99, −0.32) (2 valleys, 0.26 eV higher) and at the zone-boundary point k = (0, 1, 0) (one valley, 0.28 eV higher). Here k is in the reciprocal axes of the conventional cell. Valleys with a barrier of under 15 meV between them count as one.", "The highest power factor is sought among the dopings of 10¹⁷ to 10²¹ per cm³ that give the coefficient the carriers' own sign, and leave the Fermi level within 0.5 eV of the gap. At 300 K its coefficient is under 100 μV/K in size, so the carriers' own conduction of heat would leave a poor thermoelectric."]}, "run_times": {"this_property": ["r²SCAN+SOC single point with band energies, 4 runs (12 atoms, 100 k-points): from 32 s (bands at 63 k-points) to 3.7 min (bands at 212 k-points) on 16 vCPUs, summing to 6.5 min.", "BoltzTraP2, band interpolation and Boltzmann transport (12 atoms, 16 bands, 465 irreducible k-points): 36 s on 4 vCPUs (AMD EPYC).", "BoltzTraP2, band interpolation and search for valleys (12 atoms, 16 bands, 465 irreducible k-points): 27 s on 4 vCPUs (AMD EPYC).", "Together these used 1.8 vCPU-hours."]}}